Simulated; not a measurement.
{"formula": "RbH2PO2", "space_group": "Pnma", "property": "refractive index and optical absorption", "method": {"name": "r²SCAN by independent particles, moved to HSE06's gap, without excitons, local fields, phonons or spin–orbit coupling", "program": "dft", "known_error": "In our tests on 54 crystals with direct gaps over 1.2 eV, it missed the refractive index measured below the gap by 3% on average, while Abbe numbers were about a quarter too high, and absorption near the edge was often only half the measured."}, "notes": ["The onsets share the error of HSE06's gap. In our tests on 19 crystals other than halides to which it gave over 6 eV, HSE06 missed the measured gap, mostly an edge of absorption, by 0.65 eV on average, and was usually too narrow.", "Coordinates of k are in the reciprocal axes of the conventional cell.", "The remaining notes are on the crystal's structure and ground state.", "The gap in r²SCAN is typically 20 to 30% too narrow, by our tests."], "values": {"refractive_index_at_long_wavelengths": 1.53, "electronic_permittivity": 2.35, "refractive_index_at_589_nm": 1.55, "refractive_index_at_589_nm_by_polarisation": {"along a": 1.52, "along b": 1.57, "along c": 1.55}, "birefringence_at_long_wavelengths": 0.043, "birefringence_at_589_nm": 0.044, "abbe_number": 60, "onset_of_direct_absorption_at_1_per_μm_eV": 6.99, "onset_above_band_gap_eV": 0.21, "onset_of_direct_absorption_at_10_per_μm_eV": 7.46, "direct_absorption_at_589_nm_per_μm": 0, "efficiency_of_an_ideal_solar_cell_0.5_μm_thick_by_direct_absorption_percent": 0.0}, "structure": {"cell": {"a": 7.887, "b": 6.444, "c": 7.528}, "sites": [["Rb", "4c", 0.1293, 0.25, 0.1394], ["H", "4c", -0.0177, 0.25, 0.5547], ["H", "4c", 0.2613, 0.25, 0.5509], ["P", "4c", 0.1232, 0.25, 0.6725], ["O", "8d", 0.1251, 0.0492, 0.7746]], "relaxed_in": "r²SCAN", "starting_structure": "a measured one from the Crystallography Open Database"}, "ground_state": {"method": "r²SCAN", "program": "dft", "energy_above_hull_meV_per_atom": 37, "magnetic_order": "none"}, "notes_on_the_results": {"notes": ["Every transition is moved up by 1.01 eV, which makes the least direct gap 6.83 eV, as in HSE06. The band gap in HSE06 is 6.78 eV, and without phonons nothing is absorbed between the two.", "The transition across r²SCAN's least direct gap, at a point near k = (0, 0, 0.28), is weak: its Kane energy 2|p|²/m is 0.07 eV, as a mean over polarisations (0.22 along a, 0.00 along b and 0.00 along c). The first transition at that point whose mean Kane energy is 1 eV or more lies 0.58 eV higher.", "Some polarisation reaches 1 per μm at 6.86 eV, and at 7.33 eV all of them do, a spread of 0.47 eV. By axis, it is first reached at 6.86 eV along a, 7.24 eV along b and 7.33 eV along c.", "Up to 14 eV, the mean ε₂, smoothed, has peaks of 2.3 at 10.2 eV and 2.8 at 11.5 eV."]}, "run_times": {"this_property": ["HSE06 single point with band energies (24 atoms, 3×3×3 k-mesh, bands at 11 k-points): 29 s on 16 vCPUs (AMD EPYC).", "r²SCAN single point with independent-particle optics, 2 runs (24 atoms, 48 k-points): 19 s (1 k-point for the optics, 53 empty bands) and 5.6 min (85 empty bands) on 4 vCPUs (AMD EPYC).", "Together these used 31 vCPU-minutes."]}}